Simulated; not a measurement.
{"formula": "CrO2Cl2", "space_group": "P2_1", "property": "orbital make-up of the electronic states", "method": {"name": "r²SCAN+rVV10, with Löwdin's projections of the states", "program": "our DFT code", "known_error": "In our tests on 61 crystals, our DFT code and VASP agreed within 0.05 eV on a centre and 1 point on a share nine times in ten, but another choice of orbitals often changes a share by 10 to 60% of itself, and typically moves a centre by 0.1 eV, or by 0.3 for an early metal's d and 0.7 for a metal's p."}, "notes": ["Our DFT code projects the states on free atoms' orbitals, made orthogonal by Löwdin's method, and our own script averages over energy, so counts and shares are approximate.", "A shell's centre is the mean energy of the middle 80% of its filled states, over all its element's atoms, and its marks are the means around their 10% and 90% points. Its count includes its share of the bonds, so a formally empty shell has one too.", "What a shell has below the lowest energy that is counted, as in the 2s bands of N, O and F, is left out, so its count can be short.", "Energies are from the valence-band top, and states are counted down to −12 eV. A shell may have gaps between its marks, so its centre is a mean and needn't be a level. Weight in a distant band can pull a mark far out, and the centre too.", "The shares of the highest filled and the lowest empty state are means over any states that are degenerate with them. Those within 0.3 eV can differ, since a flatter band nearby can outweigh that state.", "The rest of the states lies in shells that aren't named, such as most elements' outer s, or in no orbital, as between the atoms. Most metals' empty p shells aren't projected on, so their neighbours' counts and shares take in part of that weight.", "The remaining notes are on the crystal's structure and ground state.", "In a crystal of molecules, the gap in r²SCAN+rVV10 was typically 35 to 45% narrower than by G₀W₀ in our tests."], "structure": {"cell": {"a": 6.306, "b": 4.817, "c": 7.039, "beta": 106.79}, "sites": [["Cr", "2a", 0.1559, 0, 0.2714], ["Cl", "2a", 0.2885, 0.1279, 0.5687], ["Cl", "2a", 0.3569, 0.133, 0.097], ["O", "2a", 0.0824, 0.6194, 0.8135], ["O", "2a", 0.144, 0.6766, 0.2647]], "relaxed_in": "r²SCAN+rVV10", "starting_structure": "a calculated one from the Materials Project"}, "values": {"filled_shells": {"Cr 3d": {"electrons_per_atom": 4.1, "centre_eV": -3.25, "lower_mark_eV": -3.9, "upper_mark_eV": -2.4}, "Cl 3p": {"electrons_per_atom": 5.2, "centre_eV": -1.37, "lower_mark_eV": -3.1, "upper_mark_eV": -0.2}, "O 2p": {"electrons_per_atom": 4.4, "centre_eV": -2.22, "lower_mark_eV": -3.8, "upper_mark_eV": -0.3}}, "shares_within_0.3_eV_of_the_valence_band_top_percent": {"Cl 3p": 62, "O 2p": 37, "Cr 3d": 1, "the rest": 1}, "shares_within_0.3_eV_of_the_conduction_band_bottom_percent": {"Cr 3d": 54, "Cl 3p": 21, "O 2p": 20, "the rest": 4}, "shares_of_the_highest_filled_state_percent": {"O 2p": 59, "Cl 3p": 40, "the rest": 1}, "shares_of_the_lowest_empty_state_percent": {"Cr 3d": 57, "Cl 3p": 21, "O 2p": 17, "the rest": 4}}, "ground_state": {"method": "r²SCAN+rVV10", "program": "our DFT code", "energy_above_hull_meV_per_atom": 94, "magnetic_order": "none"}, "run_times": {"this_property": ["Our DFT code, r²SCAN+rVV10 single point with density of states (10 atoms, 80 k-points, 972-point k-mesh for the density of states): 32 s on 16 vCPUs (AMD EPYC)."]}}